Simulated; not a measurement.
{"formula": "Ba2Pt2Sb", "space_group": "C2/c", "property": "optical response and colour of a metal", "method": {"name": "r²SCAN+rVV10", "program": "dft", "known_error": "In our tests on 21 metals, its reflectance near 633 nm missed the measured one by 4 percentage points in the median, but by 19 to 28 in copper, TiN and AuAl₂, and in an earlier test by 38 in VN."}, "notes": ["The spectrum is that of independent particles, without local fields or spin–orbit coupling. The free electrons' damping isn't calculated, but taken as 0.1 eV. The transitions between bands are smeared by 0.1 eV, and their lifetimes, which would smooth peaks and dips, are left out.", "A reflectance is a flat surface's at normal incidence, and the colour is that of its mirror reflection in daylight. They and ε are means over polarisations. The film is free-standing and has that mean ε, and the sunlight is AM1.5G. The sphere is far smaller than the wavelength, and a value for a range is a mean over photon energy.", "The lowest plasmon is taken as the first energy at which ε₁ rises through zero with an ε₂ under 2, or under 5 if that zero is sharp. The strongest peak of energy loss can lie far higher. Over 8 eV ε₁ often grazes zero, so the plasmon can be many eV wide, and another zero could have counted. Its energy hasn't been tested against measurement."], "structure": {"cell": {"a": 10.392, "b": 6.147, "c": 8.653, "beta": 103.8}, "sites": [["Ba", "8f", 0.1465, 0.1399, 0.1486], ["Pt", "8f", 0.1376, 0.3712, 0.4895], ["Sb", "4e", 0, 0.6375, 0.25]], "relaxed_in": "r²SCAN+rVV10", "starting_structure": "a calculated one from the Alexandria database"}, "values": {"unscreened_plasma_energy_of_free_electrons_eV": 2.25, "least_unscreened_plasma_energy_over_polarisations_eV": 1.61, "polarisation_of_plasmon_and_onset": "in the direction in which the crystal conducts best", "lowest_plasmon_eV": 11.68, "interband_onset_eV": null, "reflectance_percent": {"450 nm": 41, "550 nm": 42, "633 nm": 48, "650 nm": 48}, "permittivity_at_633_nm": {"ε1": 3.3, "ε2": 17}, "interband_ε2": {"0.5 eV": 25, "0.75 eV": 8.8, "1 eV": 13, "1.25 eV": 20, "1.5 eV": 19, "2 eV": 16, "3 eV": 10, "5 eV": 7.6}, "colour_CIELAB": {"L*": 72, "a*": 4, "b*": 3, "C*": 5}, "sunlight_absorbed_by_an_opaque_piece_percent": 54, "daylight_through_a_10_nm_film_percent": 33, "width_of_hyperbolic_range_eV": 0.12, "absorption_of_a_small_sphere_in_water_um2_per_um3": {"400 to 700 nm": 17, "700 to 1350 nm": 4.9}, "mean_interband_ε2_from_800_to_2500_nm": 16}, "ground_state": {"method": "r²SCAN+rVV10", "program": "dft", "energy_above_hull_meV_per_atom": 87, "magnetic_order": "none"}, "notes_on_the_results": {"notes": ["The free electrons' plasma energy is 2.25 eV (2.8 at 9° from c, 2.1 nearly perpendicular to the bc plane and 1.6 along b). The plasmon is given for light polarised in the direction in which the crystal conducts best. That polarisation's ε₁ first rises through zero at 0.84 eV, but with an ε₂ of 12 that is too damped to count as a plasmon. The lowest zero that is sharp, or has little loss, is the plasmon at 11.68 eV.", "Up to 8 eV, the mean ε₂ of the transitions between bands has local peaks of 21 at 1.4 eV and 12 at 4.2 eV. For light polarised in the direction in which the crystal conducts best, the ε₂ of the transitions between bands is already over 1 at 0.3 eV, the lowest energy that is looked at, so no onset is given. A clear window, in which it stays under 1 just above the plasmon, is looked for only where the plasmon lies under 5 eV.", "At 633 nm, by axis, ε is −4.2 + 19i at 7° from c, 6.4 + 13i along b and 7.6 + 18i nearly perpendicular to the bc plane. Depending on the polarisation, the reflectance runs from 42 to 57%, a contrast of 15 points.", "The absorption of a small sphere of it in water has no strong, clear peak between 0.5 and 5 eV, but rises to 62 μm² per μm³ by 5 eV. The sphere's plasmon needs ε₁ near −3.5 and a small ε₂.", "From 0.60 eV to 0.72 eV the crystal is hyperbolic: ε₁ is negative for one polarisation and positive for another, and in both larger in size than ε₂. The loss matters least at 0.68 eV, where ε is −22 + 20i at 17° from c and 13 + 7.5i along b. Its lower end is set by the negative ε₁, and just beyond it ε is −35 + 36i at 16° from c. Its upper end is set by the negative ε₁, and just beyond it ε is −15 + 15i at 18° from c."]}, "run_times": {"this_property": ["r²SCAN+rVV10 single point with independent-particle optics (10 atoms, 245 k-points, 186 bands, k·p interpolation between the k-points): 97 s on 16 vCPUs (AMD EPYC)."]}}